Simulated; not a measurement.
{"formula": "Rb2NiPt2S4", "space_group": "Fmmm", "property": "effective masses", "method": {"name": "r²SCAN+rVV10 without spin–orbit coupling or phonons, as the bare bands' conductivity masses, averaged over each edge's carriers at 300 K", "program": "The DFT code and BoltzTraP2 26.3.1", "known_error": "We have no test on the edges of a gap that may lie between d levels, whose masses depend strongly on the functional."}, "notes": ["A carrier's mass is the harmonic mean over directions.", "The distance to the next band is the least at one k-point, among the states within 0.1 eV of the edge.", "Spin–orbit coupling on its heavy atoms can change the masses markedly.", "Coordinates of k are in the reciprocal axes of the conventional cell."], "caution": "Some of these results are doubtful; see the notes after them.", "values": {"electron_mass_mₑ": 1.5, "electron_masses_by_direction_mₑ": {"along c": 0.8, "along b": 2.1, "along a": 3.0}, "electron_density_of_states_mass_mₑ": 1.8, "effective_density_of_conduction_states_at_300_K_per_cm3": 6.2e+19, "conduction_bottom_at": "zone-boundary point k = (0, 1, 1)", "distance_to_the_next_conduction_band_eV": 0.83, "hole_mass_mₑ": 1.8, "hole_masses_by_direction_mₑ": {"along c": 1.3, "along a": 1.8, "along b": 3.1}, "hole_density_of_states_mass_mₑ": 1.6, "effective_density_of_valence_states_at_300_K_per_cm3": 5.3e+19, "valence_top_at": "zone-boundary point k = (0, 1, 1)", "distance_to_the_next_valence_band_eV": 0.3}, "structure": {"cell": {"a": 6.434, "b": 10.072, "c": 13.169}, "sites": [["Rb", "8i", 0, 0, 0.3435], ["Ni", "4a", 0, 0, 0], ["Pt", "8e", 0.25, 0.25, 0], ["S", "16m", 0, 0.1638, 0.1121]], "relaxed_in": "r²SCAN+rVV10", "starting_structure": "a calculated one from the Open Quantum Materials Database"}, "ground_state": {"method": "r²SCAN+rVV10", "program": "dft", "energy_above_hull_meV_per_atom": 4, "magnetic_order": "none"}, "notes_on_the_results": {"notes": ["HSE06 puts the conduction bottom near k = (0.4, 0.08, 0.96), so the electrons' masses may differ from these.", "The gap of these bands, 0.98 eV, is well under HSE06's with spin–orbit coupling, 2.00, but HSE06 can overstate the gaps of such compounds, so either may be the nearer.", "The remaining notes are on the crystal's structure and ground state.", "At its size, the gap in r²SCAN+rVV10 is typically 20 to 40% too narrow, by our tests, and can be under half the real one."]}, "run_times": {"this_property": ["r²SCAN+rVV10 single point with band energies (9 atoms, 108 k-points, bands at 51 k-points): 13 s on 4 vCPUs (AMD EPYC).", "r²SCAN+rVV10 single point with band energies, 4 runs (9 atoms, 108 k-points): from 10 s (bands at 233 k-points) to 13 s (bands at 320 k-points) on 16 vCPUs (AMD EPYC), summing to 45 s.", "BoltzTraP2, band interpolation and Boltzmann transport (9 atoms, 4 bands, 486 irreducible k-points): 5 s on 4 vCPUs (AMD EPYC).", "Together these used 13 vCPU-minutes."]}}